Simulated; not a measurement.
{"formula": "C15H15NO8", "space_group": "P-1", "property": "point defect", "of": {"defect": "H vacancy", "site": ["H", "2i", 0.3259, 0.8522, 0.4758]}, "method": {"name": "r²SCAN+rVV10 supercell at one k-point, searched from several starting structures in PBEsol, corrected for its size, and set against HSE06's band edges", "program": "VASP 6.6.1, with our DFT code for the band edges and the permittivity, our DFT code for the search for higher spins, and pydefect 0.10.1 for the correction"}, "notes": ["Charges from +3 to −1 were calculated, in a supercell of 156 atoms whose images lie 9.1 Å apart. There, at one mean-value k-point, away from Γ, VASP relaxed ten defect structures with PBEsol, and then, with r²SCAN+rVV10, the best at each charge that the defect held. A relaxation stops, often at its first step in the second functional, once it is predicted to gain under 4 meV more in the first or 8 meV in the second, and that gain is counted. One that runs out of steps may have up to 50 meV left. The size correction (after Kumagai and Oba) uses a static permittivity of 2.9 to 3.7 by axis. Of the 15 sites that H has, only three were calculated.", "The remaining notes are on the crystal's structure and ground state.", "In a crystal of molecules, the gap in r²SCAN+rVV10 was typically 35 to 45% narrower than by G₀W₀ in our tests."], "caution": "Some of these results are doubtful; see the notes after them.", "structure": {"cell": {"a": 7.743, "b": 7.926, "c": 13.184, "alpha": 75.27, "beta": 75.21, "gamma": 70.94}, "sites": [["C", "2i", 0.0392, 0.0692, 0.2931], ["C", "2i", 0.0874, 0.9782, 0.1975], ["C", "2i", 0.1071, 0.752, 0.888], ["C", "2i", 0.1365, 0.6329, 0.9923], ["C", "2i", 0.144, 0.5341, 0.656], ["C", "2i", 0.1679, 0.8227, 0.6895], ["C", "2i", 0.171, 0.4119, 0.5912], ["C", "2i", 0.2009, 0.6928, 0.6156], ["C", "2i", 0.2184, 0.7198, 0.7949], ["C", "2i", 0.2546, 0.4504, 0.4848], ["C", "2i", 0.2828, 0.7288, 0.5079], ["C", "2i", 0.2948, 0.8836, 0.1625], ["C", "2i", 0.31, 0.6078, 0.4416], ["C", "2i", 0.3314, 0.3818, 0.0843], ["C", "2i", 0.3964, 0.1269, 0.8454], ["H", "2i", 0.0203, 0.7892, 0.1594], ["H", "2i", 0.0704, 0.9664, 0.3637], ["H", "2i", 0.0786, 0.5055, 0.7394], ["H", "2i", 0.1262, 0.1598, 0.2794], ["H", "2i", 0.1284, 0.2889, 0.6227], ["H", "2i", 0.2239, 0.3116, 0.1141], ["H", "2i", 0.253, 0.9169, 0.6521], ["H", "2i", 0.3259, 0.8522, 0.4758], ["H", "2i", 0.3444, 0.6086, 0.7965], ["H", "2i", 0.3328, 0.4572, 0.1422], ["H", "2i", 0.3252, 0.0688, 0.8082], ["H", "2i", 0.3762, 0.6321, 0.3585], ["H", "2i", 0.356, 0.2746, 0.8244], ["H", "2i", 0.3665, 0.0867, 0.9321], ["H", "2i", 0.4665, 0.2875, 0.0635], ["O", "2i", 0.0198, 0.649, 0.0742], ["O", "2i", 0.0164, 0.1422, 0.7825], ["O", "2i", 0.0535, 0.111, 0.101], ["O", "2i", 0.2399, 0.1785, 0.4592], ["O", "2i", 0.2967, 0.5052, 0.9857], ["O", "2i", 0.3447, 0.7684, 0.108], ["O", "2i", 0.3636, 0.3502, 0.3243], ["O", "2i", 0.4069, 0.9457, 0.1948], ["N", "2i", 0.288, 0.3178, 0.4182]], "relaxed_in": "r²SCAN+rVV10", "starting_structure": "a measured one from the Crystallography Open Database"}, "values": {"host_band_gap_eV": 3.27, "stable_charges": null, "transition_levels": null, "formation_energy_with_fermi_level_at_valence_band_top_eV": {"0": 2.12, "-1": 5.55}, "formation_energy_with_fermi_level_in_mid_gap_eV": 2.12, "growth_for_these_energies": {"chemical_potentials_from_elements_at_0_K_eV": {"H": -0.56}, "in_equilibrium_with": ["the phases into which the crystal would decompose, in its place", "elemental C", "solid H₂O from the Materials Project", "solid NH₄HCO₃ from the Materials Project", "solid CO₂ from the Materials Project"]}, "unpaired_electrons": {"0": 1}}, "ground_state": {"method": "r²SCAN+rVV10", "program": "our DFT code", "energy_above_hull_meV_per_atom": 325, "magnetic_order": "none"}, "notes_on_the_results": {"notes": ["Aligned by the mean electrostatic potential, HSE06's valence-band top lies 0.51 eV below r²SCAN+rVV10's, and its conduction-band bottom 0.45 eV above r²SCAN+rVV10's, whose gap is 2.30 eV with the supercell's settings. Unless it is said below, a deep level stays put while those edges move, so its depth changes by that edge's shift.", "The defect came out neutral at every Fermi level, but that isn't settled, and it may well have a level in the gap. It isn't known whether the defect can turn positive. No negative state was found to be stable in the gap (though the crossing (0/−1) lies only 0.16 eV inside the conduction band).", "At a charge of 0, with one unpaired electron and 71% of the atoms' spin on one C, its nearest C (at first 1.09 Å away) moves about 0.1 Å outwards.", "By these energies the crystal can't form from H₂, N₂ and O₂ at 1000 K and 1 bar (−0.71 eV for H, −1.03 eV for N and −1.10 eV for O), so, of the growths that its competing phases allow, the one that needs the least of those gases is taken, whether or not it is the best. These energies put the crystal 325 meV per atom above its competing phases of other formulas, so it is taken as level with them, which narrows the chemical potentials' range or fixes them.", "Where a closed shell's last filled and first empty orbitals lay close in energy and were at least partly localised, our DFT code relaxed it in r²SCAN+rVV10 both without spin and as a triplet. For the charge of +1, where they lay 0.08 eV apart, the triplet puts a hole into the valence band, and so isn't counted as a state of the defect; its total energy is 0.43 eV lower than the closed shell's. With the true, wider gap the defect might hold such a triplet, so the spin at +1 is unsure in r²SCAN+rVV10. For the charge of −1, where they lay 0.22 eV apart, the triplet puts an electron into the conduction band, and so isn't counted as a state of the defect; its total energy is 0.05 eV lower than the closed shell's. With the true, wider gap the defect might hold such a triplet, so the spin at −1 is unsure in r²SCAN+rVV10. No state with opposed spins and no net moment was sought.", "For the charge of +1 the higher spin is passed over only for how its spread carriers are counted. With the true, wider gap the defect might hold them otherwise than in r²SCAN+rVV10, and that spin might then be the lower. So the energy at a charge of +1 turns on that, and isn't settled. That leaves the list of stable charges unsettled.", "It didn't settle on every site, so a lower one may have been missed.", "This method gives each carrier all of its band edge's move from r²SCAN to HSE06, or none of it, though a carrier may really take a part. Carriers that several atoms near the defect share are given none, which may leave the calculated state too low at a charge of +1. So the energy at a charge of +1 turns on that, and isn't settled.", "These numbers aren't settled, and are only for information. The only charge that came out stable is 0. With the Fermi level at the valence-band top, the formation energy came out at 2.53 eV at a charge of +1.", "No growth is in equilibrium with so unstable a crystal. Its own atoms' chemical potentials are on average 0.32 eV higher than those that are used, and one element's may be many times that, which would shift the formation energies, but not the levels.", "In our runs such a defect very seldom keeps an odd electron at every Fermi level, so another stable charge and its level may well have been missed. HSE06 often makes so wide a gap too narrow, by a few tenths of an eV or, in the widest, by over 2 eV, so levels may lie further from one edge or both than is given, and one just inside the true gap may be missed. The edges' error also passes into the formation energies of charged states, and of those with a shallow or localised carrier."], "on_the_method": {"known_error": "This sort of defect wasn't checked systematically, but donors' levels deeper than 0.1 eV were 0.4 eV from measured ones on average, and anion vacancies' 0.6 eV; formation energies were 0.5 eV off for Schottky and Frenkel pairs, nearly all in halides, and a like calculation of neutral oxygen vacancies was 0.8 eV off."}}, "run_times": {"this_property": ["Our DFT code, r²SCAN single point, 2 runs (78 atoms): 13 s (18 k-points) and 26 s (75 k-points) on 16 vCPUs.", "Our DFT code, r²SCAN single point with band energies, 3 runs (78 atoms): from 31 s (18 k-points, bands at 60 k-points) to 48 s (18 k-points, bands at 96 k-points) on 16 vCPUs (Intel Xeon), summing to 2.0 min.", "Our DFT code, HSE06 single point with band energies (78 atoms, 12 k-points, bands at 3 k-points): 6.3 min on 32 vCPUs (Intel Xeon).", "Our DFT code, r²SCAN DFPT Γ-point phonons, permittivity and Born charges with their ground state (78 atoms, 24 k-points, further k-points of its own for the field's response): 11 min on 16 vCPUs (Intel Xeon).", "pydefect, finite-size charge corrections, 9 runs: 2 to 4 s each on 4 vCPUs, summing to 23 s.", "Our DFT code, r²SCAN+rVV10 relaxation of a supercell's atoms, to compare its spins, 4 runs (155 atoms, 1 k-point): from 2.9 min (4 steps) to 26 min (spin-polarised, 9 steps) on 4 vCPUs (Intel Xeon), summing to 61 min.", "Its runs, timed or not, include those on the perfect crystal, and any on an element, but not those behind its hull of competing phases."]}}